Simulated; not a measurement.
{"formula": "HgGeSe", "space_group": "P3m1", "property": "Raman spectrum", "method": {"name": "harmonic modes at Γ, from force constants by displacements in r²SCAN+rVV10, and Born charges and Raman tensors by perturbation theory in r²SCAN, with Placzek's formula for a powder's areas at 532 nm and 300 K, off resonance", "program": "The DFT code, with our own scripts for the modes, their symmetries and their areas", "known_error": "In our tests on 40 insulators, half of 110 measured Raman lines were met within 1.4%, and nine in ten within 7%."}, "notes": ["Strongest means of largest area. Widths aren't calculated, and a narrow line may stand taller.", "Only a few kinds of bond are examined in naming a mode's motion, so it may also stretch others.", "Polar modes are given at their transverse frequencies, with only the Raman area that is scattered within about 15 cm⁻¹ of those. Their longitudinal and oblique waves scatter at other frequencies, and are left out of the lines, the total and the shares.", "Stability away from Γ wasn't calculated.", "The values leave out spin–orbit coupling.", "The remaining notes are on the crystal's structure and ground state.", "With spin–orbit coupling a gap in r²SCAN+rVV10 is usually too narrow, so it needn't be nearer the real one than the gap without."], "caution": "Some of these results are doubtful; see the notes after them.", "structure": {"cell": {"a": 3.623, "c": 7.21}, "sites": [["Hg", "1a", 0, 0, 0], ["Ge", "1b", "1/3", "2/3", 0.3781], ["Se", "1c", "2/3", "1/3", 0.5767]], "relaxed_in": "r²SCAN+rVV10", "starting_structure": "a calculated one from the Alexandria database"}, "values": {"lines_allowed_by_symmetry": 4, "strongest_line_cm-1": null, "strongest_line_percent_of_area": null, "strongest_line_efficiency_1e-9_per_cm_per_sr": null, "total_efficiency_1e-9_per_cm_per_sr": null, "lines": [{"frequency_cm-1": 23, "symmetry": "E", "area_percent_of_strongest": null, "kinetic_energy_and_motion": "Hg 43%, Se 29%, Ge 28%"}, {"frequency_cm-1": 47, "symmetry": "A1", "area_percent_of_strongest": null, "kinetic_energy_and_motion": "Hg 43%, Se 31%, Ge 26%"}, {"frequency_cm-1": 185, "symmetry": "E", "area_percent_of_strongest": null, "kinetic_energy_and_motion": "Ge 51%, Se 49%; stretches Ge–Se"}, {"frequency_cm-1": 272, "symmetry": "A1", "area_percent_of_strongest": null, "kinetic_energy_and_motion": "Ge 53%, Se 47%; stretches Ge–Se"}], "optical_modes_by_where_symmetry_allows_them": {"Raman and infrared": "2A1 + 2E"}, "mean_electronic_permittivity": 10.89}, "ground_state": {"method": "r²SCAN+rVV10", "program": "dft", "energy_above_hull_meV_per_atom": 97, "magnetic_order": "none"}, "notes_on_the_results": {"notes": ["In r²SCAN+rVV10 the crystal has almost no gap, so any laser would be in resonance. So the lines' areas are unsettled, and nothing that rests on them counts as a value.", "Its lines under 50 cm⁻¹ aren't counted among the strongest, in the shares or in the efficiencies. They lie close to the laser's own line, and their areas go nearly as the inverse square of an unsure frequency. As calculated, and in percent of the strongest line above 50 cm⁻¹, those areas are 7 at 23 and 187 at 47 cm⁻¹.", "By the unsettled areas, the line of largest area above 50 cm⁻¹, at 272 cm⁻¹ and of symmetry A1, has an efficiency of 5560 × 10⁻⁹ per cm and steradian, and 54% of the area of all the transverse lines above 50 cm⁻¹. Together, they have 10277 × 10⁻⁹ per cm and steradian.", "The line at 185 cm⁻¹ is 85% as strong as the strongest, so a small error could make them change places.", "In the vibration at 272 cm⁻¹, with the largest move of an atom taken as 0.1 Å, the first-order changes of length include +0.11 Å for Ge–Se (2.53 Å long).", "With a least direct gap of only 1.18 eV in r²SCAN+rVV10, the Raman strengths are rough, and in our test a gap of 1.2 eV gave ZnO the wrong strongest line. They grow fast as a gap narrows, so any error in the gap shows in them, and a laser of 2.33 eV that is near the real gap, or above it, gives other strengths, by resonance.", "The remaining notes are on the crystal's structure and ground state.", "Another structure of this formula, one from Alexandria in space group P2_1/m, lies 25 meV per atom below the crystal.", "In r²SCAN+rVV10, a gap as narrow as this crystal's is often half the real one, or less."]}, "run_times": {"this_property": ["r²SCAN+rVV10 finite-difference Γ-point phonons with their ground state (3 atoms, 375 k-points): 17 s on 16 vCPUs (AMD EPYC).", "r²SCAN DFPT permittivity and Born charges with their ground state (3 atoms, 375 k-points, further k-points of its own for the field's response): 41 s on 4 vCPUs (AMD EPYC).", "r²SCAN DFPT Raman tensors and χ⁽²⁾ with their ground state (3 atoms, 196 k-points, 968-point k-mesh for the density and further k-points of its own for the field's response): 6.5 min on 16 vCPUs (Intel Xeon).", "Together these used 1.9 vCPU-hours."]}}